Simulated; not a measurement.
{"material": "amorphous Sb₁₅Ge₁₁Te₇₄", "family": "selector and phase-change alloys", "design": {"base": "Te", "second": "Sb", "second_percent": 15, "third": "Ge", "third_percent": 11, "fourth": null, "fourth_percent": 0}, "nominal_atomic_percent": {"Ge": 11.0, "Sb": 15.0, "Te": 74.0}, "method": "One cell of this glass, which learned potentials quenched from the melt and DFT then relaxed. One cell's values scatter about the glass's. The melts were cooled under a load, which was chosen to bring six trial glasses near their measured densities. So fast a quench leaves more disorder than a real glass has, and the composition may really crystallise or unmix. VASP then calculated the cells in r²SCAN+rVV10 at one k-point, without spin. A cell counts as relaxed if no force is over 0.15 eV/Å. A learned potential proposes how the ions follow a strain or a field, and directions in which it slides are pinned. That can leave one cell's modulus a fifth too high. The moduli are Voigt's averages, an upper bound. Neighbours are counted within 0.4 Å of the sum of their covalent radii but not across four-membered rings, and their means are over the atoms. The mean bond length averages each kind of bond's median. The formation energy is from the elements' crystals and molecules, whose runs had their own cutoff and k-meshes, with no correction. The electrons' responses are plain r²SCAN's. The spectrum is of independent electrons on a finer mesh, with the empty bands raised by HSE06's shift. Tauc's line is fitted where α is 100,000 to 400,000 per cm. The index is at 1550 nm, from that spectrum alone. The index leaves out the defects' absorption, below the Tauc gap or under 0.25 eV in r²SCAN. A nearly gapless cell's index can be a fifth from the others'.", "check_against_measurements": {"summary": "Against measurements on chalcogenide films and glasses, this method's mean error, and its root-mean-square error in a change, were: density 3% low and 4% (32 cases, and 1 with no value); Young's modulus 14% low and 20% (32 cases); index 7% high and 11% (18 cases); dielectric constant κ 4% high and 24% (8 cases, and 2 with no value); Tauc gap 22% low and 29% (27 cases). Over amorphous materials of all sorts, they were 1% high and 2% for 50 bond lengths, and 1% high and 13% for 53 coordination numbers. Between like materials the Tauc gap did no better than predicting no change. There were too few cases to judge dielectric constant κ. No formation energy or thermal conductivity was compared.", "properties": {"density": {"bar": "met", "least_change_taken_as_resolved": "10%"}, "Young's modulus": {"bar": "missed, with an error in a change of 20%, against a bar of 13% and 44% for predicting no change", "least_change_taken_as_resolved": "22%"}, "refractive index": {"bar": "missed, with an error in a change of 11%, against a bar of 3.5% and 22% for predicting no change", "least_change_taken_as_resolved": "13%"}, "mean bond length": {"bar": "missed, with an error in a change of 2.7% among films, against a bar of 2% and 22% for predicting no change", "least_change_taken_as_resolved": "4%"}, "mean coordination number": {"bar": "missed, with an error in a change of 13% (15% among films), against a bar of 10% and 69% for predicting no change", "least_change_taken_as_resolved": "17%"}}, "failed": {"Tauc gap, between like materials": "an error in a change of 29%, against a bar of 9% and 24% for predicting no change"}}, "atoms_in_the_cell": {"Ge": 11, "Sb": 14, "Te": 72}, "density_g_per_cm3": 5.488, "youngs_modulus_gpa": 16.923, "mean_coordination": 2.515, "mean_bond_length_angstrom": 2.774, "formation_energy_ev_per_atom": 0.049, "refractive_index": 4.376, "tauc_gap_ev": 0.793, "bulk_modulus_gpa": 13.772, "shear_modulus_gpa": 6.533, "hse06_gap_between_levels_at_gamma_ev": 0.828, "failures": ["It gave no response to a field. The electrons didn't reach self-consistency."], "structure_from_the_learned_potential": {"cubic_cell_side_angstrom": 14.881, "positions_angstrom": {"Ge": [[11.966, 4.865, 9.168], [10.047, 13.441, 13.389], [4.565, 8.217, 0.205], [13.128, 6.724, 2.796], [14.019, 9.454, 4.973], [3.563, 0.853, 10.879], [13.964, 1.586, 8.424], [4.701, 11.889, 2.168], [3.627, 0.064, 3.985], [1.883, 10.491, 6.798], [7.738, 10.54, 4.9]], "Sb": [[13.132, 3.98, 5.483], [9.372, 5.144, 11.799], [3.416, 4.134, 9.039], [2.643, 10.553, 3.18], [6.773, 6.675, 0.066], [0.515, 5.995, 10.574], [14.642, 14.525, 11.615], [2.653, 2.193, 0.763], [0.712, 8.409, 13.903], [9.689, 8.389, 2.13], [6.103, 3.182, 13.123], [14.201, 1.251, 2.814], [8.852, 12.106, 1.609], [6.538, 2.278, 6.688]], "Te": [[1.184, 8.135, 5.88], [0.285, 5.587, 14.225], [9.23, 3.541, 14.153], [3.25, 8.051, 12.825], [14.674, 11.957, 5.767], [14.009, 6.061, 8.123], [4.859, 11.496, 9.18], [3.239, 3.002, 12.386], [0.183, 5.454, 3.943], [9.692, 6.01, 8.632], [10.461, 7.616, 13.215], [5.552, 10.66, 0.024], [8.652, 9.03, 7.018], [7.009, 8.313, 2.98], [3.504, 5.508, 6.561], [1.116, 13.338, 3.714], [2.618, 1.165, 8.408], [9.015, 4.054, 6.514], [10.152, 14.622, 2.114], [5.07, 4.354, 4.478], [6.145, 12.847, 12.033], [5.885, 0.661, 2.332], [8.9, 10.841, 10.908], [11.013, 9.076, 10.803], [6.145, 3.471, 9.376], [13.726, 9.235, 2.397], [5.873, 9.079, 10.068], [7.574, 14.065, 14.139], [8.986, 2.177, 11.274], [2.535, 2.517, 3.639], [14.802, 1.845, 0.086], [10.949, 6.693, 4.291], [8.182, 12.061, 7.35], [9.433, 0.035, 5.083], [11.888, 2.786, 3.243], [8.27, 2.334, 4.095], [11.607, 0.525, 14.069], [8.41, 0.318, 7.773], [12.733, 13.704, 2.901], [7.462, 6.012, 4.944], [2.92, 4.976, 0.423], [13.75, 11.882, 12.296], [6.267, 7.717, 7.649], [3.274, 7.846, 2.415], [10.995, 12.757, 7.55], [2.441, 13.684, 11.968], [14.415, 12.306, 0.056], [10.199, 10.897, 3.848], [2.107, 11.143, 9.316], [10.273, 13.265, 10.825], [11.521, 2.421, 8.213], [12.292, 4.902, 11.73], [14.514, 8.585, 11.3], [2.883, 7.011, 9.373], [4.544, 14.855, 6.679], [12.435, 5.531, 0.592], [10.958, 11.386, 14.684], [0.415, 2.584, 10.381], [4.08, 11.049, 5.62], [12.556, 10.629, 8.425], [6.211, 5.873, 12.227], [11.642, 1.344, 11.413], [6.079, 0.311, 10.527], [3.713, 13.891, 0.817], [2.14, 11.428, 14.819], [9.6, 5.346, 1.509], [0.148, 1.963, 6.095], [8.225, 9.04, 14.114], [6.506, 13.034, 3.723], [5.693, 3.763, 1.03], [14.078, 13.905, 8.9], [11.872, 8.698, 6.312]]}}, "structure_relaxed_by_dft": {"cubic_cell_side_angstrom": 15.237, "positions_angstrom": {"Ge": [[12.224, 5.01, 9.462], [10.275, 13.697, 13.525], [4.854, 8.43, 0.272], [13.476, 6.765, 2.921], [14.276, 9.62, 5.165], [3.706, 0.895, 11.148], [14.28, 1.628, 8.631], [4.944, 12.136, 2.108], [3.656, 0.576, 4.378], [1.865, 10.755, 6.784], [7.863, 10.575, 4.517]], "Sb": [[13.518, 3.986, 5.61], [9.737, 5.234, 12.256], [3.495, 4.407, 9.393], [2.835, 10.893, 3.227], [6.985, 6.726, 0.054], [0.307, 6.251, 10.97], [15.012, 15.05, 12.0], [2.642, 2.27, 0.874], [0.756, 8.409, 14.433], [10.095, 8.299, 2.13], [6.206, 3.225, 13.562], [14.701, 1.008, 3.069], [9.212, 12.513, 1.524], [6.663, 2.535, 6.953]], "Te": [[1.118, 8.33, 6.086], [0.194, 5.598, 14.578], [9.461, 3.697, 14.661], [3.369, 8.245, 13.354], [15.085, 12.093, 5.618], [14.227, 6.34, 8.469], [4.74, 11.751, 9.374], [3.392, 3.016, 12.732], [0.199, 5.566, 4.124], [9.885, 6.178, 8.945], [11.046, 7.853, 13.639], [5.984, 10.804, 0.092], [8.603, 9.719, 6.957], [7.37, 8.324, 3.049], [3.734, 6.001, 7.049], [1.876, 13.983, 4.057], [2.603, 1.415, 8.75], [9.33, 4.266, 6.885], [10.704, 14.943, 2.211], [5.286, 4.76, 4.921], [6.29, 13.121, 12.25], [5.728, 0.48, 2.639], [9.0, 10.865, 11.214], [10.964, 8.924, 10.995], [6.265, 3.633, 9.594], [14.048, 9.278, 2.549], [5.77, 9.278, 10.033], [7.809, 14.361, 14.252], [9.157, 2.507, 11.318], [2.561, 2.876, 3.747], [15.15, 1.664, 0.303], [11.315, 6.706, 4.405], [8.231, 12.836, 7.587], [9.512, 0.345, 5.044], [12.393, 2.678, 3.408], [7.823, 2.069, 3.754], [11.712, 0.532, 14.159], [8.644, 0.515, 7.845], [13.101, 13.826, 3.104], [7.805, 6.037, 5.183], [2.868, 5.031, 0.416], [14.178, 12.413, 12.721], [6.407, 8.066, 7.616], [3.579, 8.194, 2.534], [10.97, 12.961, 6.976], [2.439, 14.103, 12.14], [15.075, 12.479, 0.075], [10.381, 10.968, 3.644], [2.0, 11.607, 9.268], [10.38, 13.293, 10.975], [11.869, 2.583, 8.38], [12.612, 4.882, 12.03], [14.85, 8.817, 11.901], [2.744, 7.241, 9.827], [4.733, 0.237, 6.756], [12.742, 5.583, 0.69], [11.192, 11.691, 14.913], [0.555, 2.749, 10.421], [4.187, 11.151, 5.722], [12.293, 11.051, 8.437], [6.425, 5.93, 12.622], [11.608, 1.22, 11.474], [6.181, 0.165, 10.67], [3.934, 13.993, 0.535], [2.466, 11.698, 14.97], [9.992, 5.203, 1.762], [0.185, 1.961, 6.303], [8.667, 9.029, 14.554], [6.733, 13.077, 3.852], [5.636, 3.88, 1.013], [14.228, 14.36, 9.345], [12.043, 9.042, 6.482]]}}, "run_times": ["melt and quench on a learned NEP in LAMMPS, and an anneal on PET-MAD-S 1.6, 6 runs (97 to 103 atoms): 865 to 1,026 s each on 4 vCPUs (AMD EPYC).", "r²SCAN+rVV10 relaxation in VASP, 6 runs (97 to 103 atoms): 1,505 to 3,213 s each on 16 vCPUs (AMD EPYC, Intel Xeon).", "a step, with no result, 4 runs: 126 to 4,663 s each on 16 vCPUs (AMD EPYC, Intel Xeon).", "r²SCAN+rVV10 elastic constants in VASP, 6 runs (97 to 103 atoms): 1,128 to 1,558 s each on 16 vCPUs (AMD EPYC, Intel Xeon).", "HSE06 levels in VASP, 4 runs (97 to 103 atoms): 234 to 322 s each on 16 vCPUs (AMD EPYC, Intel Xeon).", "r²SCAN optical spectrum in VASP, 4 runs (97 to 103 atoms): 509 to 786 s each on 16 vCPUs (AMD EPYC, Intel Xeon)."]}